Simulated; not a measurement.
{"formula": "C16H13Cl5CoN4", "space_group": "P-1", "property": "relaxed structure and formation energy", "method": {"name": "r²SCAN+rVV10", "program": "dft", "known_error": "On molecular and organic crystals with hydrogen in our tests, none with a Hubbard U, it put 14 formation energies 0.1 eV per atom below their measured enthalpies, and made volumes 5% too small, on average. Its competing phases and elements may have used any of our builds. Put on one zero, their energies agreed within 0.13 meV per atom in nine of ten, but about one magnetic run in fifty ended in another state."}, "notes": ["The hull is built from a list of measured and predicted phases of these elements, in the same method. Most of those were relaxed by a learned potential and then loosely by DFT, which in a few left the potential's cell as it was.", "In our tests the cohesive energies of 22 transition metals missed by 0.4 eV per atom on average, and a compound carries its elements' errors in proportion.", "The formation energy leaves out zero-point energy, which matters with so much hydrogen, and in our tests those of compounds rich in N–H bonds lay 0.06 to 0.19 eV per atom below their measured enthalpies.", "The cohesive energy is relative to free atoms, and not to free molecules.", "An organic compound can lie far above the hull and still keep, since its bonds change only over high barriers.", "The groups are judged by their atoms' distances, and leave out bonds to metals.", "A label such as C1 counts that element's sites, in the structure's order.", "The formation energy is relative to ferromagnetic fcc Co (lower in r²SCAN+rVV10 than its usual form), graphite, N₂ molecules, H₂ molecules and Cl₂ molecules.", "Our list of phases has no other structure of this formula, so none was compared.", "Without a U, the gap in r²SCAN+rVV10 of a compound with moments on an open d shell can be several times too narrow.", "r²SCAN+rVV10 can choose the wrong magnetic order, or give one to a crystal that really has none."], "caution": "Some of these results are doubtful; see the notes after them.", "values": {"formation_energy_eV_per_atom": -0.214, "energy_above_hull_meV_per_atom": 212, "cohesive_energy_eV_per_atom": 4.94, "band_gap_eV": 0.38, "gap_is_direct": true, "least_direct_gap_eV": 0.38, "density_g_per_cm3": 1.86, "volume_Å3_per_atom": 11.41, "magnetic_order": "ferromagnetic", "kind_of_order_is_decided_in_this_method": false, "net_moment_μB_per_formula_unit": 3.0, "covalent_groups_of_non_metals_per_formula_unit": {"C16H13N4": 1}, "dimensions_of_bonding": 0, "is_polar": false, "nearest_neighbours_Å": {"N–H": 1.03, "C–H": 1.08, "C–N": 1.32, "C–C": 1.36, "H–Cl": 2.15, "Co–Cl": 2.25}, "neighbours": {"Co": "4 Cl (1 at 2.25, 2 at 2.26 and 1 at 2.27 Å) [CoCl₄ tetrahedron, angles 106 to 116°]", "C1, C2, C15 and C16": "1 H at 1.08 Å, 1 N at 1.32 to 1.36 Å and 1 C at 1.36 to 1.40 Å (N–C–C 120°)", "C3, C4, C5, C6, C7 and C8": "1 H at 1.08 to 1.09 Å and 2 C at 1.36 to 1.41 Å (C–C–C 118 to 120°)", "C9, C10, C11 and C12": "1 N at 1.32 to 1.36 Å and 2 C at 1.40 to 1.47 Å", "C13 and C14": "3 C at 1.40 to 1.42 Å", "N1, N2 and N3": "1 H at 1.03 to 1.05 Å and 2 C at 1.32 to 1.36 Å (C–N–C 123 to 124°)", "N4": "2 C at 1.32 and 1.34 Å (118° apart)", "H1, H2, H3, H4, H5, H6, H7, H8, H12 and H13": "1 C at 1.08 to 1.09 Å", "H9": "1 N at 1.05 Å, facing 1 Cl at 2.15 Å (N–H···Cl 159°)", "H10 and H11": "1 N at 1.03 Å, facing 1 Cl at 2.28 to 2.47 Å (N–H···Cl 128 to 136°)", "Cl1, Cl2, Cl4 and Cl5": "1 Co at 2.25 to 2.27 Å", "Cl3": "1 H at 2.15 Å"}, "lowest_mixture_of_other_formulas": [{"formula": "NH4Cl", "space_group": "P-43m", "share_of_atoms": 0.5, "formation_energy_eV_per_atom": -0.706, "structure_is_from": "the Materials Project"}, {"formula": "C", "share_of_atoms": 0.41}, {"formula": "CoCl2", "space_group": "R-3m", "share_of_atoms": 0.067, "formation_energy_eV_per_atom": -1.074, "structure_is_from": "the Materials Project"}, {"formula": "N2", "space_group": "P4_2/mnm", "share_of_atoms": 0.019, "formation_energy_eV_per_atom": -0.047, "structure_is_from": "the Materials Project"}, {"formula": "Co", "share_of_atoms": 0.003}], "energy_above_that_mixture_meV_per_atom": 212}, "structure": {"cell": {"a": 6.162, "b": 10.179, "c": 15.399, "alpha": 75.53, "beta": 78.79, "gamma": 73.88}, "sites": [["Co", "2i", 0.1196, 0.3806, 0.2927], ["C", "2i", 0.2649, 0.2597, 0.8789], ["C", "2i", 0.2636, 0.6787, 0.4395], ["C", "2i", 0.2753, 0.1765, 0.9635], ["C", "2i", 0.2867, 0.7635, 0.3561], ["C", "2i", 0.2838, 0.7784, 0.8767], ["C", "2i", 0.2862, 0.9646, 0.6917], ["C", "2i", 0.299, 0.6935, 0.9607], ["C", "2i", 0.3046, 0.0506, 0.6081], ["C", "2i", 0.4231, 0.1915, 0.0172], ["C", "2i", 0.4141, 0.8785, 0.8464], ["C", "2i", 0.4137, 0.9727, 0.7565], ["C", "2i", 0.4316, 0.8558, 0.3392], ["C", "2i", 0.4447, 0.7084, 0.0158], ["C", "2i", 0.4499, 0.1424, 0.5906], ["C", "2i", 0.4631, 0.6287, 0.1033], ["C", "2i", 0.4816, 0.2328, 0.5071], ["N", "2i", 0.3803, 0.6832, 0.5048], ["N", "2i", 0.3954, 0.3537, 0.8485], ["N", "2i", 0.445, 0.1105, 0.1012], ["N", "2i", 0.4542, 0.9401, 0.2573], ["H", "2i", 0.1539, 0.2553, 0.8338], ["H", "2i", 0.155, 0.6061, 0.4586], ["H", "2i", 0.1706, 0.1014, 0.9879], ["H", "2i", 0.1714, 0.769, 0.8341], ["H", "2i", 0.1763, 0.8933, 0.7065], ["H", "2i", 0.1943, 0.7629, 0.3031], ["H", "2i", 0.1977, 0.6166, 0.9858], ["H", "2i", 0.2097, 0.0496, 0.5559], ["H", "2i", 0.3434, 0.0381, 0.1266], ["H", "2i", 0.3541, 0.6215, 0.5679], ["H", "2i", 0.3823, 0.418, 0.7856], ["H", "2i", 0.3667, 0.5504, 0.1339], ["H", "2i", 0.3991, 0.2373, 0.45], ["Cl", "2i", 0.0833, 0.4089, 0.1451], ["Cl", "2i", 0.0879, 0.1733, 0.3814], ["Cl", "2i", 0.0923, 0.925, 0.1315], ["Cl", "2i", 0.1315, 0.4434, 0.6499], ["Cl", "2i", 0.4796, 0.3955, 0.2952]], "relaxed_in": "r²SCAN+rVV10", "before_relaxation": {"source": "a measured one from the Crystallography Open Database", "space_group": "P-1", "cell": {"a": 6.223, "b": 10.306, "c": 15.481, "alpha": 75.3, "beta": 79.3, "gamma": 74.72}, "sites": [["Co", "2i", 0.114, 0.383, 0.2931], ["C", "2i", 0.2631, 0.258, 0.8794], ["C", "2i", 0.263, 0.6812, 0.4394], ["C", "2i", 0.2731, 0.1762, 0.9635], ["C", "2i", 0.2832, 0.7664, 0.3572], ["C", "2i", 0.2893, 0.7777, 0.8768], ["C", "2i", 0.2919, 0.9628, 0.6916], ["C", "2i", 0.3028, 0.6948, 0.9605], ["C", "2i", 0.3082, 0.0491, 0.6091], ["C", "2i", 0.4197, 0.1921, 0.0174], ["C", "2i", 0.4214, 0.8758, 0.8466], ["C", "2i", 0.4211, 0.9698, 0.7558], ["C", "2i", 0.4275, 0.8584, 0.3403], ["C", "2i", 0.4487, 0.7094, 0.0156], ["C", "2i", 0.4525, 0.1409, 0.5911], ["C", "2i", 0.4675, 0.6302, 0.1029], ["C", "2i", 0.481, 0.2315, 0.5082], ["N", "2i", 0.3819, 0.6849, 0.504], ["N", "2i", 0.3934, 0.3518, 0.8492], ["N", "2i", 0.4395, 0.1117, 0.1017], ["N", "2i", 0.4469, 0.9444, 0.2581], ["H", "2i", 0.1662, 0.2497, 0.8423], ["H", "2i", 0.1675, 0.6199, 0.4517], ["H", "2i", 0.1844, 0.1109, 0.9851], ["H", "2i", 0.1926, 0.7692, 0.8396], ["H", "2i", 0.1976, 0.9005, 0.7056], ["H", "2i", 0.2026, 0.7646, 0.312], ["H", "2i", 0.2157, 0.6285, 0.9815], ["H", "2i", 0.2247, 0.0476, 0.5647], ["H", "2i", 0.361, 0.055, 0.12], ["H", "2i", 0.367, 0.632, 0.5511], ["H", "2i", 0.375, 0.401, 0.7989], ["H", "2i", 0.3808, 0.5643, 0.1273], ["H", "2i", 0.4031, 0.2332, 0.4613], ["Cl", "2i", 0.0821, 0.4108, 0.1449], ["Cl", "2i", 0.0847, 0.1754, 0.3819], ["Cl", "2i", 0.0991, 0.9237, 0.1324], ["Cl", "2i", 0.1348, 0.4448, 0.649], ["Cl", "2i", 0.4711, 0.4013, 0.297]]}}, "measured": ["Measured at 205 K: a = 6.223 Å, b = 10.306 Å, c = 15.481 Å, α = 75.30°, β = 79.30° and γ = 74.72° (Dorn et al., CrystEngComm, 2005; COD 7216056). The relaxed volume is 3.1% smaller. In the measured cell, the relaxed fractional coordinates put every atom but H within 0.08 Å of its measured place, and every H within 0.27 Å. A measured place of H is often rough, above all where it was found with X-rays, which hardly see H and put it too near the atom that it is bonded to."], "notes_on_the_results": {"notes": ["DFT reaches this structure both by itself and after a learned potential has taken the relaxation's first steps. No distortion of lower symmetry was looked for, except any that an order of spins or orbitals brings, so the crystal may be unstable against one.", "Another state ties with parallel spins, which are shown by convention.", "The lowest orders that were compared lie within 1 meV per magnetic atom of each other, so in this method the crystal would order only below about 10 K, if at all, unless other pairs of spins couple more strongly.", "The strongest bonds, judged by their lengths, form separate C₁₆H₁₃N₄ and CoCl₄ groups and single Cl atoms, and the shortest contact between those is H–Cl at 2.15 Å. Between atoms other than H it is N–Cl at 3.10 Å.", "The magnetic order is undecided, since the lowest states are too close to rank with confidence.", "The band gap is direct, at the zone-boundary point k = (0, 0.5, 0.5). Both edges of the gap belong to the minority spin. Here k is in the reciprocal axes of the conventional cell."]}, "run_times": {"relaxation_and_ground_state": ["The learned potential PET-OMat, first guess at the structure, which DFT may not use (78 atoms): 56 s on 4 vCPUs (AMD EPYC).", "r²SCAN+rVV10 single point, 25 runs: from 12 s (78 atoms, 18 k-points, light settings) to 1.9 min (78 atoms, 64 k-points, spin-polarised) on 16 vCPUs (Intel Xeon), summing to 18 min.", "r²SCAN+rVV10 relaxation, 7 runs (spin-polarised): from 41 s (78 atoms, 24 k-points, 2 steps) to 5.5 min (78 atoms, 48 k-points, 12 steps) on 16 vCPUs (Intel Xeon), summing to 20 min.", "r²SCAN+rVV10 single point with band energies, 2 runs (78 atoms, 64 k-points, spin-polarised): 2.8 min (bands at 24 k-points) and 4.5 min (bands at 130 k-points) on 16 vCPUs (Intel Xeon).", "Together these used 12 vCPU-hours."]}}